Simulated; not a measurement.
{"formula": "Li4Mn5O10", "space_group": "P-1", "property": "refractive index and optical absorption", "method": {"name": "r²SCAN+U by independent particles, moved to HSE06's gap, without excitons, local fields, phonons or spin–orbit coupling", "program": "dft", "known_error": "We have no test on magnets, and in our tests on 54 other crystals with direct gaps over 1.2 eV, it missed the refractive index measured below the gap by 3% on average."}, "notes": ["In a magnet one shift for all transitions is crude, and those within an ion's own shell, which colour many such crystals, are missing.", "The onsets share the error of HSE06's gap. In our tests on 44 magnetic insulators of 3d metals, HSE06 missed the measured gap, mostly an edge of absorption, by 0.7 eV on average, and was usually too wide.", "The remaining notes are on the crystal's structure and ground state.", "In our tests on oxides, the gap in r²SCAN with a U missed measured ones by 0.5 eV on average, and was about as often too wide as too narrow.", "r²SCAN+U can choose the wrong magnetic order, or give one to a crystal that really has none."], "structure": {"cell": {"a": 5.018, "b": 5.058, "c": 7.771, "alpha": 73.51, "beta": 75.74, "gamma": 79.99}, "sites": [["Li", "2i", 0.119, 0.4997, 0.3131], ["Li", "2i", 0.2929, 0.5022, 0.8984], ["Mn", "1a", 0, 0, 0], ["Mn", "2i", 0.2015, 0.9931, 0.6008], ["Mn", "2i", 0.4004, 0.9944, 0.2012], ["O", "2i", 0.0704, 0.2302, 0.1346], ["O", "2i", 0.1231, 0.7761, 0.4565], ["O", "2i", 0.23, 0.1987, 0.7782], ["O", "2i", 0.3236, 0.7675, 0.0623], ["O", "2i", 0.4666, 0.2238, 0.3357]], "relaxed_in": "r²SCAN+U (U = 1.7 eV on Mn)", "starting_structure": "a calculated one from the Alexandria database"}, "values": {"refractive_index_at_long_wavelengths": 2.13, "electronic_permittivity": 4.54, "refractive_index_at_589_nm": 2.23, "refractive_index_at_589_nm_by_polarisation": {"at 40° from b": 2.01, "at 56° from a": 2.22, "at 38° from c": 2.43}, "birefringence_at_long_wavelengths": 0.375, "birefringence_at_589_nm": 0.425, "abbe_number": null, "onset_of_direct_absorption_at_1_per_μm_eV": 2.94, "onset_above_band_gap_eV": 0.24, "onset_of_direct_absorption_at_10_per_μm_eV": 3.45, "direct_absorption_at_589_nm_per_μm": 0, "efficiency_of_an_ideal_solar_cell_0.5_μm_thick_by_direct_absorption_percent": 5.6}, "ground_state": {"method": "r²SCAN+U", "program": "dft", "energy_above_hull_meV_per_atom": 37, "magnetic_order": "antiferromagnetic"}, "notes_on_the_results": {"notes": ["Every transition is moved up by 1.31 eV, which makes the least direct gap 2.72 eV, as in HSE06. The band gap in HSE06 is 2.70 eV, and without phonons nothing is absorbed between the two.", "The transition across r²SCAN+U's least direct gap is weak: its Kane energy 2|p|²/m is 0.02 eV, as a mean over polarisations. No transition at that point up to 3.0 eV higher has a mean Kane energy of 1 eV.", "Some polarisation reaches 1 per μm at 2.84 eV, and at 3.09 eV all of them do, a spread of 0.26 eV. The first polarisation lies at 40° from b and the last at 22° from b, 62° apart.", "Up to 10 eV, the mean ε₂, smoothed by 0.1 eV, has peaks of 1.5 at 3.5 eV, 5.4 at 5.4 eV and 5.6 at 7.1 eV.", "The mean index rises by 0.0892 from 656 to 486 nm, for an Abbe number of 13.7, which doesn't count, since the crystal absorbs at or near those wavelengths.", "Sunlight (AM1.5G) offers 4.0 mA/cm² above the band gap of 2.70 eV, of which a film 500 nm thick on a mirror, with no reflection at its front, absorbs 2.6. With only the radiative loss of a perfect absorber with that gap, a film's efficiency would be 5.6%."]}, "run_times": {"this_property": ["HSE06 single point with band energies (38 atoms, 24 k-points, bands at 6 k-points, spin-polarised): 1.9 min on 16 vCPUs (Intel Xeon).", "r²SCAN+U single point with independent-particle optics (38 atoms, 140 k-points, 70-point k-mesh for the optics, 287 bands, k·p interpolation between the k-points, spin-polarised): 5.0 min on 16 vCPUs (Intel Xeon).", "r²SCAN+U single point with independent-particle optics (38 atoms, 140 k-points, 1 k-point for the optics, 96 empty bands, spin-polarised): 5.1 min on 16 vCPUs (Intel Xeon).", "Together these used 3.2 vCPU-hours."]}}